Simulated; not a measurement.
{"formula": "Ba2ZrSnO6", "space_group": "Fm-3m", "property": "band gap under pressure", "method": {"name": "r²SCAN, from cells of slightly less and more volume with the shape and atoms relaxed, at 0 K", "program": "dft", "known_error": "In our tests of r²SCAN on nine mostly stiff crystals without moments, the gap's dE/d ln V was on average 1.0 eV from the measured one and its dE/dP 7 meV per GPa, though a soft crystal's error per GPa can be many times that."}, "notes": ["The slopes leave out spin–orbit coupling, which can change them.", "The remaining notes are on the crystal's structure and ground state.", "The gap in r²SCAN is typically 20 to 30% too narrow, by our tests."], "values": {"gap_slope_with_pressure_meV_per_GPa": 75.8, "gap_slope_with_log_volume_eV": -12.3, "least_direct_gap_slope_with_log_volume_eV": -12.3, "hydrostatic_bulk_modulus_GPa": 162}, "structure": {"cell": {"a": 8.332}, "sites": [["Ba", "8c", 0.25, 0.25, 0.25], ["Zr", "4a", 0, 0, 0], ["Sn", "4b", 0.5, 0.5, 0.5], ["O", "24e", 0.2514, 0, 0]], "relaxed_in": "r²SCAN", "starting_structure": "a calculated one from the Materials Project"}, "ground_state": {"method": "r²SCAN", "program": "dft", "energy_above_hull_meV_per_atom": 0, "band_gap_eV": 4.79, "band_gap_with_spin_orbit_eV": 4.79, "magnetic_order": "none"}, "notes_on_the_results": {"notes": ["With 2% less and more volume (steps of 0.02 in ln V), and the shape and atoms relaxed, the pressure changes by +3.39 and −3.10 GPa, which is a bulk modulus of 162 GPa.", "The r²SCAN gap changes by +249 meV when squeezed and by −243 meV when stretched, so dE/d ln V is −12.30 eV and dE/dP is 75.8 meV per GPa.", "The least direct gap changes by +250 meV when squeezed and by −244 meV when stretched, so its dE/d ln V is −12.34 eV and its dE/dP is 76.1 meV per GPa."]}, "run_times": {"this_property": ["r²SCAN relaxation in a fixed cell, 3 runs (10 atoms, 7×7×7 k-mesh): from 10 s (1 step) to 13 s (3 steps) on 4 vCPUs (AMD EPYC), summing to 36 s.", "r²SCAN single point with band energies, 3 runs (10 atoms, 4×4×4 k-mesh, bands at 23 k-points): 8 to 9 s each on 4 vCPUs (AMD EPYC), summing to 25 s.", "Together these used 4.1 vCPU-minutes."]}}